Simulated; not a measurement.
{"formula": "B6As", "space_group": "R-3m", "property": "point defect", "of": {"defect": "N on As's site"}, "method": {"name": "r²SCAN supercell at one k-point, searched from several starting structures in PBEsol, corrected for its size, and set against HSE06's band edges", "program": "VASP 6.6.1, with our DFT code for the band edges and the permittivity, and pydefect 0.10.1 for the correction", "known_error": "This sort of defect wasn't checked systematically, but donors' levels deeper than 0.1 eV were 0.4 eV from measured ones on average, and anion vacancies' 0.6 eV; formation energies were 0.5 eV off for Schottky and Frenkel pairs, nearly all in halides, and a like calculation of neutral oxygen vacancies was 0.8 eV off."}, "notes": ["Charges from +2 to −2 were calculated, in a supercell of 112 atoms whose images lie 10.6 Å apart. There, at one mean-value k-point, away from Γ, VASP relaxed 14 defect structures with PBEsol, and then, with r²SCAN, the best at each charge that the defect held. A relaxation stops, often at its first step in the second functional, once it is predicted to gain under 4 meV more in the first or 8 meV in the second, and that gain is counted. One that runs out of steps may have up to 50 meV left. The size correction (after Kumagai and Oba) uses a static permittivity of 7.5 to 8.2 by axis.", "N₂ is taken as no richer than at 1000 K and 1 bar, and all else is at 0 K.", "The remaining notes are on the crystal's structure and ground state.", "The gap in r²SCAN is typically 20 to 30% too narrow, by our tests."], "caution": "Some of these results are doubtful; see the notes after them.", "structure": {"cell": {"a": 6.132, "c": 11.896}, "sites": [["B", "18h", 0.1033, 0.8967, 0.3816], ["B", "18h", 0.1503, 0.8497, 0.5279], ["As", "6c", 0, 0, 0.1004]], "relaxed_in": "r²SCAN", "starting_structure": "a calculated one from the Materials Project"}, "values": {"host_band_gap_eV": 3.4, "stable_charges": [0, -1, -2], "transition_levels": [{"charges": "0/-1", "above_valence_band_eV": 2.41, "below_conduction_band_eV": 0.99}, {"charges": "-1/-2", "above_valence_band_eV": 3.29, "below_conduction_band_eV": 0.12}], "formation_energy_with_fermi_level_at_valence_band_top_eV": {"0": 2.5, "-1": 4.91, "-2": 8.2}, "formation_energy_with_fermi_level_in_mid_gap_eV": 2.5, "growth_for_these_energies": {"favours_the_defect": "most", "chemical_potentials_from_elements_at_0_K_eV": {"N": -2.76, "As": -1.47}, "in_equilibrium_with": ["elemental B", "solid BN from the Materials Project"]}, "unpaired_electrons": {"0": 0, "-1": 1, "-2": 0}, "capture_of_a_carrier": {"charge_before": -1, "captures": "hole", "zero_phonon_line_eV": 2.41, "relaxation_energy_eV": 0.64, "mean_phonon_energy_meV": 45, "huang_rhys_factor": 14.1, "classical_barrier_to_nonradiative_capture_eV": 1.24, "emission_peak_if_radiative_eV": 1.78, "emission_width_at_300_K_eV": 0.48}}, "ground_state": {"method": "r²SCAN", "program": "our DFT code", "energy_above_hull_meV_per_atom": 0, "magnetic_order": "none"}, "notes_on_the_results": {"notes": ["Aligned by the mean electrostatic potential, HSE06's valence-band top lies 0.34 eV below r²SCAN's, and its conduction-band bottom 0.18 eV above r²SCAN's, whose gap is 2.88 eV with the supercell's settings. Unless it is said below, a deep level stays put while those edges move, so its depth changes by that edge's shift.", "At a charge of 0, it has 3 B at 1.75 Å and 1 As at 2.17 Å, where As had 3 B at 2.00 Å and 1 As at 2.39 Å. At a charge of −1, with one unpaired electron and 77% of the atoms' spin on one As and one N, it has 3 B at 1.63 Å, where As had 3 B at 2.00 Å and 1 As at 2.39 Å (of which 1 As is now 2.75 Å away), and lies 0.4 Å off the site. At a charge of −2, it has 3 B at 1.58 Å, where As had 3 B at 2.00 Å and 1 As at 2.39 Å (of which 1 As is now 2.90 Å away), and lies 0.5 Å off the site.", "At a charge of −1 the defect can capture a hole from the valence-band top, which frees 2.41 eV. The atoms then move, by 2.5 amu^½ Å in mass-weighted distance, and give 0.64 eV to phonons, so the emission peaks at 1.78 eV. By the forces that set off that motion, the phonons' mean energy is 45 meV, and so the Huang–Rhys factor is 14. That makes the band 0.40 eV wide at half its height in the cold, and 0.48 eV at 300 K. The two states' parabolas cross 1.2 eV up, which is the classical barrier to capture without light. Any error in HSE06's gap passes into these energies. Stiff modes rule the phonons' mean energy, so the Huang–Rhys factor is a lower bound. In our tests in GaN, this method's emission peaks were 0.15 to 0.9 eV too low.", "That near the conduction-band bottom, and at so high a charge, (−1/−2) may not lie in the gap at all, given the error of the correction for the cell's size.", "The level (−1/−2) lies inside r²SCAN's own conduction band, and would leave the gap if it moved with that edge to HSE06's. An electron that might trap itself beside it wasn't sought. Only the nearest neighbours are listed, so longer bonds may be left out. HSE06 often makes so wide a gap too narrow, by a few tenths of an eV or, in the widest, by over 2 eV, so levels may lie further from one edge or both than is given, and one just inside the true gap may be missed. The edges' error also passes into the formation energies of charged states, and of those with a shallow or localised carrier."]}, "run_times": {"this_property": ["Our DFT code, r²SCAN single point (14 atoms, 80 k-points): 4 s on 4 vCPUs (AMD EPYC 9R14).", "Our DFT code, HSE06 single point with band energies (14 atoms, 80 k-points, bands at 5 k-points): 41 s on 16 vCPUs (AMD EPYC).", "Our DFT code, r²SCAN single point with band energies (14 atoms, 175 k-points, bands at 4 k-points): 8 s on 4 vCPUs (AMD EPYC).", "Our DFT code, r²SCAN DFPT Γ-point phonons, permittivity and Born charges with their ground state (14 atoms, 5×5×5 k-mesh, further k-points of its own for the field's response): 18 s on 16 vCPUs (AMD EPYC).", "pydefect, finite-size charge corrections, 16 runs: 2 to 3 s each on 4 vCPUs, summing to 37 s.", "Its runs, timed or not, include those on the perfect crystal, and any on an element, but not those behind its hull of competing phases."]}}